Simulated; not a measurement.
{"formula": "MgMnFeO4", "space_group": "P4_122", "property": "magnetic ordering temperature, exchange couplings and magnons", "method": {"name": "r²SCAN linear response, with a classical Monte Carlo", "program": "The DFT code and UppASD 6.0.2"}, "notes": ["The spins are turned slightly, with all the electrons free to relax, and the energy is mapped on E = −Σ J e·e over pairs of unit vectors, so a positive J favours parallel spins.", "In a ferrimagnet the Curie–Weiss temperature describes only the susceptibility far above the transition, and says little about the transition itself.", "The response leaves out the U with which the crystal was relaxed.", "The Curie–Weiss temperature is much rougher than an ordering temperature, and can have the wrong sign where couplings compete.", "A coupling's neighbours are the number of such pairs that an atom of its first site has, on average.", "An element's sites are numbered as they come in the structure.", "The remaining notes are on the crystal's structure and ground state.", "In our tests on oxides, the gap in r²SCAN with a U missed measured ones by 0.5 eV on average, and was about as often too wide as too narrow.", "r²SCAN+U can choose the wrong magnetic order, or give one to a crystal that really has none."], "structure": {"cell": {"a": 5.857, "c": 8.847}, "sites": [["Mg", "4c", 0.2453, 0.2453, 0.375], ["Mn", "4a", 0, 0.2525, 0], ["Fe", "4b", 0.5, 0.2485, 0], ["O", "8d", 0.0287, 0.2436, 0.7525], ["O", "8d", 0.2447, 0.482, 0.9885]], "relaxed_in": "r²SCAN+U (U = 1.7 eV on Mn and 2.5 eV on Fe)", "starting_structure": "a calculated one from the Open Quantum Materials Database"}, "values": {"curie_temperature_K": 93, "mean_field_temperature_K": 188, "curie_weiss_temperature_K": -229, "model_keeps_the_order": true, "magnon_bandwidth_meV": 27, "spin_wave_stiffness_meV_Å2": 256, "exchange_stiffness_pJ_per_m": 1.4, "mean_spins_with_what_they_induce_μB": {"Mn": 3.9, "Fe": 4.9}, "chief_couplings": [{"pair": "Mn–Fe", "distance_Å": 2.93, "neighbours": 2, "spins": "opposed", "J_meV": -21.1}, {"pair": "Mn–Fe", "distance_Å": 3.02, "neighbours": 2, "spins": "opposed", "J_meV": -4.3}, {"pair": "Mn–Fe", "distance_Å": 6.06, "neighbours": 2, "spins": "opposed", "J_meV": -0.7}, {"pair": "Mn–Fe", "distance_Å": 6.06, "neighbours": 6, "spins": "opposed", "J_meV": -0.3}, {"pair": "Fe–Fe", "distance_Å": 3.04, "neighbours": 2, "spins": "parallel", "J_meV": 1.3}, {"pair": "Fe–Fe", "distance_Å": 5.86, "neighbours": 2, "spins": "parallel", "J_meV": -1.7}, {"pair": "Fe–Fe", "distance_Å": 5.86, "neighbours": 2, "spins": "parallel", "J_meV": -0.8}, {"pair": "Mn–Mn", "distance_Å": 3.04, "neighbours": 2, "spins": "parallel", "J_meV": -2.8}]}, "ground_state": {"method": "r²SCAN+U", "program": "dft", "energy_above_hull_meV_per_atom": 37, "magnetic_order": "ferrimagnetic"}, "notes_on_the_results": {"notes": ["In this calculation it is an insulator. The moment on O2 (0.20 μB) counts as induced, and not as a spin. Induced moments are by Hirshfeld's partitioning.", "All of one atom's couplings add up to: Mn +48.2, Fe +49.0 meV. In such a sum each counts as positive where it favours this order. The model fades them out between 7 and 14 Å, and each sum is of the faded ones, though the chief couplings are given whole. In the model, parallel spins lie 55 meV per spin above this order, with the structure held.", "In the model this order is stable against every small turn, so no spiral, canting or other order lies lower.", "The magnons are from linear spin-wave theory without anisotropy. Their stiffness is the geometric mean of three principal values that run from 170 to 320 meV Å².", "The response is on a k-mesh of 108 points, with a smearing of 0.05 eV.", "With the same couplings, quantum spins that all had one S would have mean-field and Curie–Weiss temperatures (S + 1)/S times as large as these classical ones. But the model's moments differ in size, and if the real spins do too, no such factor holds.", "For Cr, Mn, Fe and Ni, r²SCAN's couplings are usually too strong (judging by Alaei et al., arXiv:2504.15764). Classical spins order too low, which partly hides that in the temperature."]}, "run_times": {"this_property": ["r²SCAN single point (28 atoms, 75 k-points, spin-polarised, light settings): 83 s on 4 vCPUs (AMD EPYC).", "r²SCAN single point with exchange couplings (28 atoms, 108 k-points, spin-polarised): 14 min on 16 vCPUs (Intel Xeon).", "UppASD, classical Heisenberg Monte Carlo temperature scan with the model's ground state and spin waves (8 spins and 1,224 couplings per cell, supercells of some thousands of spins): 3.1 min on 2 vCPUs (AMD EPYC).", "Together these used 3.9 vCPU-hours."]}}